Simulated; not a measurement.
{"formula": "MgPdCuZn", "space_group": "F-43m", "property": "optical response and colour of a metal", "method": {"name": "r²SCAN", "program": "dft", "known_error": "In our tests on 21 metals, its reflectance near 633 nm missed the measured one by 4 percentage points in the median, but by 19 to 28 in copper, TiN and AuAl₂, and in an earlier test by 38 in VN."}, "notes": ["The spectrum is that of independent particles, without local fields or spin–orbit coupling. The free electrons' damping isn't calculated, but taken as 0.1 eV. The transitions between bands are smeared by 0.1 eV, and their lifetimes, which would smooth peaks and dips, are left out.", "A reflectance is a flat surface's at normal incidence, and the colour is that of its mirror reflection in daylight. They and ε are means over polarisations. The film is free-standing and has that mean ε, and the sunlight is AM1.5G. The sphere is far smaller than the wavelength, and a value for a range is a mean over photon energy. The dip is the lowest clear local minimum from 390 to 750 nm, and its place is only rough.", "r²SCAN puts the filled d bands of Cu too high, so any transitions from them begin too low, in a true metal by some tenths of an eV.", "The lowest plasmon is taken as the first energy at which ε₁ rises through zero with an ε₂ under 2, or under 5 if that zero is sharp. The strongest peak of energy loss can lie far higher. Over 8 eV ε₁ often grazes zero, so the plasmon can be many eV wide, and another zero could have counted. Its energy hasn't been tested against measurement."], "structure": {"cell": {"a": 6.104}, "sites": [["Mg", "4a", 0, 0, 0], ["Pd", "4c", 0.25, 0.25, 0.25], ["Cu", "4d", 0.75, 0.75, 0.75], ["Zn", "4b", 0.5, 0.5, 0.5]], "relaxed_in": "r²SCAN", "starting_structure": "a calculated one from the Open Quantum Materials Database"}, "values": {"unscreened_plasma_energy_of_free_electrons_eV": 8.65, "lowest_plasmon_eV": 12.75, "interband_onset_eV": null, "reflectance_percent": {"450 nm": 36, "550 nm": 80, "633 nm": 94, "650 nm": 94}, "permittivity_at_633_nm": {"ε1": -13, "ε2": 1.7}, "dip_in_reflectance": {"wavelength_nm": 410, "reflectance_percent": 32}, "interband_ε2": {"0.5 eV": 32, "0.75 eV": 7.5, "1 eV": 3.4, "1.25 eV": 1.8, "1.5 eV": 1.1, "2 eV": 0.78, "3 eV": 5.7, "5 eV": 5.2}, "plasmonic_quality_−ε1/ε2_at_633_nm": 7.8, "colour_CIELAB": {"L*": 91, "a*": 0, "b*": 38, "C*": 38}, "sunlight_absorbed_by_an_opaque_piece_percent": 17, "daylight_through_a_10_nm_film_percent": 64, "absorption_of_a_small_sphere_in_water_um2_per_um3": {"400 to 700 nm": 38, "700 to 1350 nm": 0.62}, "mean_interband_ε2_from_800_to_2500_nm": 6.0}, "ground_state": {"method": "r²SCAN", "program": "dft", "energy_above_hull_meV_per_atom": 54, "magnetic_order": "none"}, "notes_on_the_results": {"notes": ["The mean ε₁ first rises through zero at 2.92 eV, but with an ε₂ of 5.5 that is too damped to count as a plasmon. The lowest zero that is sharp, or has little loss, is the plasmon at 12.75 eV.", "Up to 8 eV, the mean ε₂ of the transitions between bands has a local peak of 11 at 3.5 eV. It is already over 1 at 0.3 eV, the lowest energy that is looked at, so no onset is given. But it falls under 1 higher up. Counting only energies below 5 eV, it stays there longest from 1.54 eV, and that stretch ends at 2.07 eV. A clear window, in which it stays under 1 just above the plasmon, is looked for only where the plasmon lies under 5 eV.", "Between 0.5 and 5 eV, a small sphere of it in water absorbs with its most prominent peak at 2.50 eV, where its cross-section for each volume is 80 μm² per μm³ and ε is −3.7 + 3.3i. The sphere's plasmon needs ε₁ near −3.5 and a small ε₂."]}, "run_times": {"this_property": ["r²SCAN single point with independent-particle optics (4 atoms, 1,024 k-points, 55 bands, k·p interpolation between the k-points): 24 s on 4 vCPUs (AMD EPYC)."]}}